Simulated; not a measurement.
{"formula": "NbAu8", "space_group": "I4/mmm", "property": "orbital make-up of the electronic states", "method": {"name": "r²SCAN, with Löwdin's projections of the states", "program": "our DFT code", "known_error": "In our tests on 61 crystals, our DFT code and VASP agreed within 0.05 eV on a centre and 1 point on a share nine times in ten, but another choice of orbitals often changes a share by 10 to 60% of itself, and typically moves a centre by 0.1 eV, or by 0.3 for an early metal's d and 0.7 for a metal's p."}, "notes": ["Our DFT code projects the states on free atoms' orbitals, made orthogonal by Löwdin's method, and our own script averages over energy, so counts and shares are approximate.", "A shell's centre is the mean energy of the middle 80% of its filled states, over all its element's atoms, and its marks are the means around their 10% and 90% points. Its count includes its share of the bonds, so a formally empty shell has one too.", "Energies are from the Fermi level, and states are counted down to −12 eV, or −17 for Nb 4d. A shell may have gaps between its marks, so its centre is a mean and needn't be a level. Weight in a distant band can pull a mark far out, and the centre too.", "Densities of states are of both spins, and are converged to about 5%, except beside narrow peaks and in dips. Those at the Fermi level are averaged over about 0.1 eV, so beside a steep edge they take in its tail.", "The rest of the states lies in shells that aren't named, such as most elements' outer s, or in no orbital, as between the atoms. Most metals' empty p shells aren't projected on, so their neighbours' counts and shares take in part of that weight.", "These states are calculated without spin–orbit coupling, which would split Au 5d."], "caution": "The crystal's structure or ground state is in some doubt; see the notes after the results.", "structure": {"cell": {"a": 8.972, "c": 3.941}, "sites": [["Nb", "2a", 0, 0, 0], ["Au", "8h", 0.3384, 0.3384, 0], ["Au", "8i", 0.3301, 0, 0]], "relaxed_in": "r²SCAN", "starting_structure": "a calculated one from the Alexandria database"}, "values": {"filled_shells": {"Nb 4d": {"electrons_per_atom": 4.3, "centre_eV": -2.82, "lower_mark_eV": -6.6, "upper_mark_eV": -0.2}, "Au 5d": {"electrons_per_atom": 9.7, "centre_eV": -4.51, "lower_mark_eV": -6.5, "upper_mark_eV": -2.5}}, "states_at_the_fermi_level_per_eV_per_atom": 0.54, "mean_states_per_eV_per_atom_in_ranges_from_the_fermi_level": {"−1.5 to 0 eV": 0.42, "−0.3 to 0 eV": 0.63, "0 to 0.3 eV": 0.54, "0 to 1.5 eV": 0.46}, "shares_at_the_fermi_level_percent": {"Nb 4d": 47, "Au 5d": 25, "the rest": 28}, "states_at_the_fermi_level_per_eV_per_atom_of_its_element": {"Nb 4d": 2.3, "Au 5d": 0.15}}, "ground_state": {"method": "r²SCAN", "program": "our DFT code", "energy_above_hull_meV_per_atom": 86, "magnetic_order": "antiferromagnetic", "kind_of_order_is_decided_in_this_method": false}, "notes_on_the_results": {"notes": ["Within 1.5 eV of the Fermi level the density of states, per eV and atom and averaged over about 0.1 eV, is highest (0.95) at +0.55 eV. It stays above half of that from −0.58 to +0.78 eV. Within 1.5 eV of the Fermi level it is lowest (0.17) at −1.15 eV.", "The remaining notes are on the crystal's structure and ground state.", "The magnetic order is undecided, since the lowest states are too close to rank with confidence. Only some starts reach its moments, and DFT often gives such a metal moments that the real one lacks, so this one's may not be real.", "The moments vanish in a run with spin–orbit coupling, so the magnetic order that is given may exist only without it."]}, "run_times": {"this_property": ["Our DFT code, r²SCAN single point with density of states, 3 runs (18 atoms, 1,089-point k-mesh for the density of states, spin-polarised): from 4.9 min (180 k-points) to 8.6 min (648 k-points) on 16 vCPUs (Intel Xeon), summing to 18 min."]}}